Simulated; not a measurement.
{"formula": "C15H10F2O", "space_group": "P-1", "property": "effective masses", "method": {"name": "r²SCAN+rVV10 without spin–orbit coupling or phonons, as the bare bands' conductivity masses, averaged over each edge's carriers at 300 K", "program": "The DFT code and BoltzTraP2 26.3.1"}, "notes": ["A carrier's mass is the harmonic mean over directions.", "The distance to the next band is the least at one k-point, among the states within 0.1 eV of the edge.", "Values are capped at 50 mₑ. A heavier mass is only rough, and the interpolation's noise can make it far too light.", "Coordinates of k are in the reciprocal axes of the conventional cell.", "The remaining notes are on the crystal's structure and ground state.", "In a crystal of molecules, the gap in r²SCAN+rVV10 was typically 35 to 45% narrower than by G₀W₀ in our tests."], "structure": {"cell": {"a": 5.989, "b": 7.012, "c": 13.17, "alpha": 95.93, "beta": 93.88, "gamma": 99.87}, "sites": [["C", "2i", 0.0132, 0.3168, 0.3014], ["C", "2i", 0.0401, 0.7341, 0.6017], ["C", "2i", 0.0532, 0.1871, 0.8981], ["C", "2i", 0.0736, 0.2135, 0.7959], ["C", "2i", 0.1232, 0.2575, 0.5765], ["C", "2i", 0.1407, 0.3065, 0.4809], ["C", "2i", 0.1551, 0.7231, 0.7786], ["C", "2i", 0.2452, 0.2218, 0.9673], ["C", "2i", 0.2629, 0.8223, 0.588], ["C", "2i", 0.2872, 0.2757, 0.7618], ["C", "2i", 0.3205, 0.307, 0.6531], ["C", "2i", 0.3758, 0.8113, 0.7683], ["C", "2i", 0.4218, 0.8593, 0.6714], ["C", "2i", 0.459, 0.2838, 0.9343], ["C", "2i", 0.4793, 0.3113, 0.8324], ["H", "2i", 0.0362, 0.8178, 0.4015], ["H", "2i", 0.0784, 0.8129, 0.2564], ["H", "2i", 0.1133, 0.8587, 0.0757], ["H", "2i", 0.1835, 0.3891, 0.2906], ["H", "2i", 0.2265, 0.2047, 0.0473], ["H", "2i", 0.3033, 0.3849, 0.4628], ["H", "2i", 0.3135, 0.8604, 0.5143], ["H", "2i", 0.3558, 0.6392, 0.1943], ["H", "2i", 0.3915, 0.6857, 0.0115], ["H", "2i", 0.5042, 0.8448, 0.8324], ["O", "2i", 0.4883, 0.6277, 0.3707], ["F", "2i", 0.1025, 0.6746, 0.8717], ["F", "2i", 0.3661, 0.0496, 0.3408]], "relaxed_in": "r²SCAN+rVV10", "starting_structure": "a measured one from the Crystallography Open Database"}, "values": {"electron_mass_mₑ": 3.5, "electron_masses_by_direction_mₑ": {"at 4° from b": 1.7, "at 30° from [101]": 5.8, "at 15° from [10−1]": 9.6}, "electron_density_of_states_mass_mₑ": 3.4, "effective_density_of_conduction_states_at_300_K_per_cm3": 1.5e+20, "conduction_bottom_at": "zone-boundary point k = (0, 0, 0.5)", "distance_to_the_next_conduction_band_eV": 0.35, "hole_mass_mₑ": 4.3, "hole_masses_by_direction_mₑ": {"along b": 1.5, "at 6° from the normal to the bc plane": 30, "normal to the ab plane": "over 50"}, "hole_density_of_states_mass_mₑ": 5.7, "effective_density_of_valence_states_at_300_K_per_cm3": 3.4e+20, "valence_top_at": "zone-boundary point k = (0.5, 0, −0.5)", "distance_to_the_next_valence_band_eV": 0.34}, "ground_state": {"method": "r²SCAN+rVV10", "program": "dft", "energy_above_hull_meV_per_atom": 247, "magnetic_order": "none"}, "notes_on_the_results": {"notes": ["Holes, whose edge lies at the zone-boundary point k = (0.5, 0, −0.5): 1.50 mₑ along b, 30.4 at 6° from the normal to the bc plane and 190 normal to the ab plane, with a harmonic mean of 4.26. Their density-of-states mass, with all bands and valleys, is 5.71 mₑ. At the edge's own wavevector, the next band lies 0.45 eV lower. Among the states within 0.1 eV of the edge, that vertical distance falls to about 0.34 eV.", "The remaining notes are on the crystal's structure and ground state.", "Its volume ends 11% smaller and its cell's b ends 7% shorter than in the measured structure from which it began. The calculation leaves out thermal and zero-point expansion."], "on_the_method": {"known_error": "We have no test on crystals of molecules or on bands as narrow as its electrons' and holes', whose masses depend strongly on the functional, and whose real carriers often hop as small polarons."}}, "run_times": {"this_property": ["r²SCAN+rVV10 single point with band energies, 4 runs (56 atoms, 24 k-points): from 14 s (bands at 58 k-points) to 53 s (bands at 320 k-points) on 16 vCPUs (AMD EPYC), summing to 2.5 min.", "BoltzTraP2, band interpolation and Boltzmann transport (56 atoms, 5 bands, 323 irreducible k-points): 3 s on 4 vCPUs (AMD EPYC).", "Together these used 39 vCPU-minutes."]}}